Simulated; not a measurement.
{"formula": "ScTa4C5", "space_group": "R-3m", "property": "plasma frequency and Fermi velocity", "method": {"name": "r²SCAN", "program": "The DFT code and BoltzTraP2 26.3.1", "known_error": "In our tests on 28 metals, its plasma frequencies missed the measured ones by 13% in the median and were mostly too high, most of all in the magnets Fe and FeSn, at 1.7 and 2.6 times the measured."}, "notes": ["BoltzTraP2 interpolated the bands from 3813 irreducible k-points. The sums over the Fermi surface are at 300 K, without spin–orbit coupling. The plasma frequency is Drude's, unscreened. All electrons are taken to have one mean free path λ, which isn't calculated. Correlations that make electrons heavier are left out."], "structure": {"cell": {"a": 3.171, "c": 39.051}, "sites": [["Sc", "3a", 0, 0, 0], ["Ta", "6c", 0, 0, 0.1993], ["Ta", "6c", 0, 0, 0.4007], ["C", "3b", 0, 0, 0.5], ["C", "6c", 0, 0, 0.101], ["C", "6c", 0, 0, 0.297]], "relaxed_in": "r²SCAN", "starting_structure": "a calculated one, made by putting other elements into a structure from the Materials Project or the Crystallography Open Database and relaxing it with the learned potential PET-OMat"}, "values": {"plasma_frequency_eV": 5.34, "rms_fermi_velocity_1e5_m_per_s": 6.99, "resistivity_times_mean_free_path_1e-16_ohm_m2": 12.8, "lowest_plasma_frequency_eV": 5.06, "highest_plasma_frequency_eV": 5.48, "resistivity_times_mean_free_path_along_best_axis_1e-16_ohm_m2": 12.0, "resistivity_times_mean_free_path_along_worst_axis_1e-16_ohm_m2": 15.0}, "ground_state": {"method": "r²SCAN", "program": "dft", "energy_above_hull_meV_per_atom": 34, "magnetic_order": "none"}, "notes_on_the_results": {"notes": ["The plasma frequency is 5.48 eV in the ab plane and 5.06 along c, with a root mean square of 5.34. On their own k-mesh, these sums have 0.25 states per eV and atom at the Fermi level.", "The resistivity times λ is 12.0 × 10⁻¹⁶ Ω m² in the ab plane and 15.0 along c, with a harmonic mean of 12.8.", "The remaining notes are on the crystal's structure and ground state.", "Another structure of this formula, one from our own calculations in space group I4/m, lies 33 meV per atom below the crystal."]}, "run_times": {"this_property": ["r²SCAN single point with band energies (10 atoms, 400 k-points, bands at 72 k-points): 12 s on 4 vCPUs (AMD EPYC).", "r²SCAN single point with band energies, 9 runs (10 atoms, 400 k-points): from 10 s (bands at 196 k-points) to 35 s (bands at 1,906 k-points) on 16 vCPUs (AMD EPYC), summing to 2.6 min.", "BoltzTraP2, band interpolation and Boltzmann transport, 4 runs (10 atoms, 6 bands): from 8 s (196 irreducible k-points) to 19 s (1,403 irreducible k-points) on 4 vCPUs (AMD EPYC), summing to 45 s.", "BoltzTraP2, band interpolation and Boltzmann transport (10 atoms, 6 bands, 3,813 irreducible k-points): 73 s on 32 vCPUs (AMD EPYC).", "Together these used 85 vCPU-minutes."]}}